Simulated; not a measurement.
{"material": "amorphous Ge₂₉Si₂₈Te₄₃", "family": "selector and phase-change alloys", "design": {"base": "Te", "second": "Ge", "second_percent": 29, "third": "Si", "third_percent": 28, "fourth": null, "fourth_percent": 0}, "nominal_atomic_percent": {"Ge": 29.0, "Si": 28.0, "Te": 43.0}, "method": "A learned potential (a NEP) cooled 6 melts of about 100 atoms (starting temperature 1200 K) at 0.7 K/ps, under 0.3 GPa, and another, PET-MAD, annealed them. r²SCAN+rVV10 then relaxed each glass's atoms and volume at 0 K. The melts were cooled under a load, which was chosen to bring six trial glasses near their measured densities. So fast a quench leaves more disorder than a real glass has, and the composition may really crystallise or unmix. VASP then calculated the cells in r²SCAN+rVV10 at one k-point, without spin. A cell counts as relaxed if no force is over 0.15 eV/Å. A learned potential proposes how the ions follow a strain or a field, and directions in which it slides are pinned. That can leave one cell's modulus a fifth too high. The moduli are Voigt's averages, an upper bound. Neighbours are counted within 0.4 Å of the sum of their covalent radii but not across four-membered rings, and their means are over the atoms. The mean bond length averages each kind of bond's median. The formation energy is from the elements' crystals and molecules, whose runs had their own cutoff and k-meshes, with no correction. The electrons' responses are plain r²SCAN's. The spectrum is of independent electrons on a finer mesh, with the empty bands raised by HSE06's shift. Tauc's line is fitted where α is 100,000 to 400,000 per cm. The index is at 1550 nm, from that spectrum alone. The index leaves out the defects' absorption, below the Tauc gap or under 0.25 eV in r²SCAN. A nearly gapless cell's index can be a fifth from the others'.", "check_against_measurements": {"summary": "Against measurements on chalcogenide films and glasses, this method's mean error, and its root-mean-square error in a change, were: density 3% low and 4% (32 cases, and 1 with no value); Young's modulus 14% low and 20% (32 cases); index 7% high and 11% (18 cases); dielectric constant κ 4% high and 24% (8 cases, and 2 with no value); Tauc gap 22% low and 29% (27 cases). Over amorphous materials of all sorts, they were 1% high and 2% for 50 bond lengths, and 1% high and 13% for 53 coordination numbers. Between like materials the Tauc gap did no better than predicting no change. There were too few cases to judge dielectric constant κ. No formation energy or thermal conductivity was compared.", "properties": {"density": {"bar": "met", "least_change_taken_as_resolved": "10%"}, "Young's modulus": {"bar": "missed, with an error in a change of 20%, against a bar of 13% and 44% for predicting no change", "least_change_taken_as_resolved": "22%"}, "refractive index": {"bar": "missed, with an error in a change of 11%, against a bar of 3.5% and 22% for predicting no change", "least_change_taken_as_resolved": "13%"}, "mean bond length": {"bar": "missed, with an error in a change of 2.7% among films, against a bar of 2% and 22% for predicting no change", "least_change_taken_as_resolved": "4%"}, "mean coordination number": {"bar": "missed, with an error in a change of 13% (15% among films), against a bar of 10% and 69% for predicting no change", "least_change_taken_as_resolved": "17%"}}, "failed": {"Tauc gap, between like materials": "an error in a change of 29%, against a bar of 9% and 24% for predicting no change"}}, "remarks": ["Tauc's line is fitted to the cells' mean r²SCAN spectrum of independent electrons, raised by that much, where α is 100,000 to 400,000 cm⁻¹."], "density_g_per_cm3": {"mean": 4.678, "standard_error": 0.024, "cells": 6}, "youngs_modulus_gpa": {"mean": 34.813, "standard_error": 1.092, "cells": 6}, "refractive_index": {"mean": 3.904, "standard_error": 0.093, "cells": 4}, "static_dielectric_constant": {"mean": 17.192, "standard_error": 1.292, "cells": 4}, "tauc_gap_ev": {"mean": 0.79, "standard_error": 0.053, "cells": 4}, "mean_coordination": {"mean": 3.14, "standard_error": 0.007, "cells": 6}, "mean_bond_length_angstrom": {"mean": 2.543, "standard_error": 0.003, "cells": 6}, "formation_energy_ev_per_atom": {"mean": 0.085, "standard_error": 0.005, "cells": 6}, "reuss_lower_bound_on_youngs_modulus_gpa": 32.056, "neighbours": {"Ge": {"Ge": {"number": 1.138, "median_distance_angstrom": 2.516}, "Si": {"number": 0.931, "median_distance_angstrom": 2.419}, "Te": {"number": 1.621, "median_distance_angstrom": 2.701}}, "Si": {"Ge": {"number": 0.964, "median_distance_angstrom": 2.419}, "Si": {"number": 1.369, "median_distance_angstrom": 2.349}, "Te": {"number": 1.667, "median_distance_angstrom": 2.538}}, "Te": {"Ge": {"number": 1.093, "median_distance_angstrom": 2.701}, "Si": {"number": 1.085, "median_distance_angstrom": 2.538}, "Te": {"number": 0.031, "median_distance_angstrom": 2.921}}}, "spectrum": {"note": "Near and below the gap it includes the defect states that so fast a quench leaves.", "photon_energy_ev": [0.3, 0.8, 1.3, 1.8, 2.3, 2.8, 3.3, 3.8], "epsilon_2": [0.0, 1.256, 4.236, 7.566, 9.885, 11.661, 13.531, 14.306]}, "notes_on_the_results": {"remarks": ["HSE06's highest filled and lowest empty levels at Γ, which may be a defect's, lie 0.67, 0.83, 0.89, 0.85 eV apart in the cells. It puts the six levels on each side of the gap 0.34 eV further apart, on average, than r²SCAN does.", "The cells' own indices are 4.120, 3.720, 3.776, 3.996, and those cells' mean density is 4.682 g/cm³.", "These cells' mean spectrum absorbs at the index's wavelength (α is about 10,000 cm⁻¹), so that figure is the real part."]}, "run_times": ["melt and quench on a learned NEP in LAMMPS, and an anneal on PET-MAD-S 1.6, 6 runs (100 atoms): 748 to 1,297 s each on 4 vCPUs (AMD EPYC, Intel Xeon).", "r²SCAN+rVV10 relaxation in VASP, 6 runs (100 atoms): 532 to 1,060 s each on 16 vCPUs (AMD EPYC).", "r²SCAN response to a field in VASP, 4 runs (100 atoms): 1,809 to 2,609 s each on 16 vCPUs (AMD EPYC).", "r²SCAN+rVV10 force constants in VASP, 4 runs (100 atoms): 351 to 636 s each on 16 vCPUs (AMD EPYC, Intel Xeon).", "r²SCAN+rVV10 elastic constants in VASP, 6 runs (100 atoms): 795 to 1,401 s each on 16 vCPUs (AMD EPYC).", "HSE06 levels in VASP, 4 runs (100 atoms): 154 to 217 s each on 16 vCPUs (AMD EPYC, Intel Xeon).", "r²SCAN optical spectrum in VASP, 4 runs (100 atoms): 428 to 657 s each on 16 vCPUs (AMD EPYC, Intel Xeon)."]}